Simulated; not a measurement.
{"formula": "CuFe2(P2O7)2", "space_group": "P2_1/c", "property": "electronic permittivity and Born charges", "method": {"name": "HSE06 perturbation theory, with the ions held, on the structure from r²SCAN+U (U = 2.5 eV on Fe), in its magnetic order", "program": "dft", "known_error": "In our tests of HSE06 on 15 magnetic insulators, beside four in which it gave no value or didn't finish, the electronic permittivity was typically 6% from the measured one, and no crystal's mean error was much over 10%, except in two compounds of Eu, whose values were 20 and 51% too high."}, "notes": ["The indices and the reflectance, at normal incidence, hold well below the gap and above the vibrations, and the polarisability is by Clausius and Mossotti's relation. A single permittivity is a mean over directions, and the single index and the reflectance follow from the mean electronic permittivity. The principal indices are listed lowest first, and the birefringence is their spread.", "Tensors have x along a and y in the plane of a and b, and a Born tensor is that of the atom at its site's listed position, with a row for each direction of the field. An element's sites are numbered in the structure's order.", "The structure's stability wasn't tested in HSE06.", "The remaining notes are on the crystal's structure and ground state.", "r²SCAN+U can choose the wrong magnetic order, or give one to a crystal that really has none."], "caution": "The crystal's structure or ground state is in some doubt; see the notes after the results.", "structure": {"cell": {"a": 6.61, "b": 5.182, "c": 16.807, "beta": 111.15}, "sites": [["Cu", "2a", 0, 0, 0], ["Fe", "4e", 0.2168, 0.2455, 0.8801], ["P", "4e", 0.1143, 0.2485, 0.6678], ["P", "4e", 0.4507, 0.2237, 0.5949], ["O", "4e", 0.018, 0.5274, 0.8827], ["O", "4e", 0.0382, 0.5061, 0.6185], ["O", "4e", 0.1267, 0.223, 0.2579], ["O", "4e", 0.2588, 0.1989, 0.013], ["O", "4e", 0.3576, 0.2183, 0.6707], ["O", "4e", 0.3698, 0.5815, 0.3808], ["O", "4e", 0.4787, 0.0495, 0.4128]], "relaxed_in": "r²SCAN+U (U = 2.5 eV on Fe)", "starting_structure": "a measured one from the Crystallography Open Database"}, "values": {"electronic_permittivity": 2.96, "refractive_index": 1.72, "principal_refractive_indices": [1.71, 1.722, 1.726], "birefringence": 0.016, "reflectance_below_the_gap": 0.07, "electronic_polarisability_Å3_per_formula_unit": 25.3, "electronic_permittivity_tensor": [[2.93, 0, -0.02], [0, 2.97, 0], [-0.02, 0, 2.97]], "born_charges_e": [{"site": "Cu", "mean": 1.94, "tensor": [[2.17, 0.56, -0.34], [0.54, 1.37, 0.32], [-0.16, 0.22, 2.27]]}, {"site": "Fe", "mean": 4.01, "tensor": [[3.65, -0.31, -0.01], [0.1, 4.39, 0.13], [0.14, -0.35, 3.98]]}, {"site": "P1", "mean": 4.1, "tensor": [[4.04, 0.21, 0.54], [0.3, 3.87, 0.17], [-0.86, -0.36, 4.38]]}, {"site": "P2", "mean": 4.13, "tensor": [[4.54, -0.44, -0.18], [0.31, 4.29, 0.22], [0.55, -0.4, 3.56]]}, {"site": "O1", "mean": -1.86, "tensor": [[-1.74, 1.04, -0.36], [1.01, -2.52, 0.54], [-0.06, 0.31, -1.33]]}, {"site": "O2", "mean": -1.85, "tensor": [[-1.51, 0.53, 0.01], [0.52, -2.13, 0.55], [0.17, 0.63, -1.9]]}, {"site": "O3", "mean": -1.92, "tensor": [[-1.03, 0, 0.21], [0, -1.05, 0.14], [0.58, -0.01, -3.67]]}, {"site": "O4", "mean": -1.87, "tensor": [[-1.87, -0.49, -0.42], [-0.43, -1.22, -0.16], [-0.51, -0.32, -2.5]]}, {"site": "O5", "mean": -1.89, "tensor": [[-3.18, 0.14, 0.8], [0.03, -0.99, -0.01], [0.79, 0.08, -1.52]]}, {"site": "O6", "mean": -1.91, "tensor": [[-2.04, -1.06, -0.25], [-1.18, -2.64, -0.3], [-0.37, -0.29, -1.06]]}, {"site": "O7", "mean": -1.9, "tensor": [[-1.95, 1.18, -0.17], [1.0, -2.68, 0.1], [-0.35, 0.28, -1.08]]}]}, "ground_state": {"method": "r²SCAN+U", "program": "dft", "energy_above_hull_meV_per_atom": 0, "magnetic_order": "ferrimagnetic", "kind_of_order_is_decided_in_this_method": false}, "notes_on_the_results": {"notes": ["The remaining notes are on the crystal's structure and ground state.", "The magnetic order is undecided, since the lowest states are too close to rank with confidence.", "The crystal has moments on Cu, which has no U, and in our tests on such compounds the gap in r²SCAN+U was typically a third of HSE06's."]}, "run_times": {"this_property": ["HSE06 single point (42 atoms, 12 k-points, spin-polarised): 1.7 min on 16 vCPUs (AMD EPYC).", "HSE06 DFPT permittivity and Born charges with their ground state (42 atoms, 12 k-points, spin-polarised): 33 min on 32 vCPUs (AMD EPYC).", "Together these used 18 vCPU-hours."]}}